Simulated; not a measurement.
{"formula": "Y3Fe4Si4", "space_group": "I-43m", "property": "orbital make-up of the electronic states", "method": {"name": "r²SCAN, with Löwdin's projections of the states", "program": "our DFT code", "known_error": "In our tests on 61 crystals, our DFT code and VASP agreed within 0.05 eV on a centre and 1 point on a share nine times in ten, but another choice of orbitals often changes a share by 10 to 60% of itself, and typically moves a centre by 0.1 eV, or by 0.3 for an early metal's d and 0.7 for a metal's p."}, "notes": ["Our DFT code projects the states on free atoms' orbitals, made orthogonal by Löwdin's method, and our own script averages over energy, so counts and shares are approximate.", "A shell's centre is the mean energy of the middle 80% of its filled states, over all its element's atoms, and its marks are the means around their 10% and 90% points. Its count includes its share of the bonds, so a formally empty shell has one too.", "Energies are from the Fermi level, and states are counted down to −12 eV, or −17 for Y 4d and Si 3p. A shell may have gaps between its marks, so its centre is a mean and needn't be a level. Weight in a distant band can pull a mark far out, and the centre too.", "Densities of states are of both spins, and are converged to about 5%, except beside narrow peaks and in dips. Those at the Fermi level are averaged over about 0.1 eV, so beside a steep edge they take in its tail.", "The rest of the states lies in shells that aren't named, such as most elements' outer s, or in no orbital, as between the atoms. Most metals' empty p shells aren't projected on, so their neighbours' counts and shares take in part of that weight.", "The d shell of Y is wide enough to take in part of the neighbours' states, so its weight in the filled states and at the Fermi level can be too high.", "The remaining notes are on the crystal's structure and ground state.", "r²SCAN puts the magnetic metals Cr, Fe and Co too low in energy beside many of their compounds, so one that has been made can seem unstable, most of all where that element is among its competing phases.", "r²SCAN can give a metal moments that are too large, or that the real one lacks, and can choose the wrong order."], "values": {"filled_shells": {"Y 4d": {"electrons_per_atom": 2.2, "centre_eV": -2.66, "lower_mark_eV": -7.3, "upper_mark_eV": -0.4}, "Fe 3d": {"electrons_per_atom": 6.9, "centre_eV": -2.27, "lower_mark_eV": -4.1, "upper_mark_eV": -0.5}, "Si 3p": {"electrons_per_atom": 3.1, "centre_eV": -3.11, "lower_mark_eV": -4.9, "upper_mark_eV": -1.0}}, "states_at_the_fermi_level_per_eV_per_atom": 0.7, "mean_states_per_eV_per_atom_in_ranges_from_the_fermi_level": {"−1.5 to 0 eV": 0.81, "−0.3 to 0 eV": 0.99, "0 to 0.3 eV": 0.34, "0 to 1.5 eV": 0.53}, "shares_at_the_fermi_level_percent": {"Fe 3d": 64, "Y 4d": 17, "Si 3p": 11, "the rest": 8}, "states_at_the_fermi_level_per_eV_per_atom_of_its_element": {"Y 4d": 0.42, "Fe 3d": 1.22, "Si 3p": 0.21}}, "structure": {"cell": {"a": 7.214}, "sites": [["Y", "6b", 0, 0.5, 0.5], ["Fe", "8c", 0.1294, 0.1294, 0.1294], ["Si", "8c", 0.3095, 0.3095, 0.3095]], "relaxed_in": "r²SCAN", "starting_structure": "a calculated one from the Alexandria database"}, "ground_state": {"method": "r²SCAN", "program": "our DFT code", "energy_above_hull_meV_per_atom": 118, "magnetic_order": "antiferromagnetic"}, "notes_on_the_results": {"notes": ["Within 1.5 eV of the Fermi level the density of states, per eV and atom and averaged over about 0.1 eV, is highest (1.22) at −1.05 eV. It stays above half of that from −1.38 to −0.88 eV. Within 1.5 eV of the Fermi level it is lowest (0.20) at +1.10 eV."]}, "run_times": {"this_property": ["Our DFT code, r²SCAN single point with density of states (22 atoms, 5×5×5 k-mesh, 9×9×9 k-mesh for the density of states, spin-polarised): 49 s on 16 vCPUs (AMD EPYC)."]}}